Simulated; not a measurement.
{"formula": "BaAg12", "space_group": "I4/mmm", "property": "relaxed structure and formation energy", "method": {"name": "r²SCAN", "program": "dft", "known_error": "On alloys and other crystals with few anions or none in our tests, it missed measured formation enthalpies by 0.05 eV per atom and volumes by 1.5% on average. Its competing phases and elements may have used any of our builds. Put on one zero, their energies agreed within 0.13 meV per atom in nine of ten, but about one magnetic run in fifty ended in another state."}, "notes": ["A learned potential took the relaxation's first steps, and DFT finished it. No distortion of lower symmetry was looked for, except any that an order of spins or orbitals brings, so the crystal may be unstable against one.", "The hull is built from a list of measured and predicted phases of these elements, in the same method. Most of those were relaxed by a learned potential and then loosely by DFT, which in a few left the potential's cell as it was.", "In our tests the cohesive energies of 22 transition metals missed by 0.4 eV per atom on average, and a compound carries its elements' errors in proportion.", "The states at the Fermi level are averaged over about 0.1 eV.", "A label such as Ag1 counts that element's sites, in the structure's order.", "The formation energy is relative to bcc Ba and fcc Ag.", "Our list of phases has no other structure of this formula, so none was compared."], "structure": {"cell": {"a": 9.648, "c": 5.544}, "sites": [["Ba", "2a", 0, 0, 0], ["Ag", "8f", 0.25, 0.25, 0.25], ["Ag", "8i", 0.3556, 0, 0], ["Ag", "8j", 0.2696, 0.5, 0]], "relaxed_in": "r²SCAN", "before_relaxation": {"source": "a calculated one from the Alexandria database", "space_group": "I4/mmm", "cell": {"a": 9.772, "c": 5.604}, "sites": [["Ba", "2a", 0, 0, 0], ["Ag", "8f", 0.25, 0.25, 0.25], ["Ag", "8i", 0.3558, 0, 0], ["Ag", "8j", 0.2708, 0.5, 0]]}}, "values": {"formation_energy_eV_per_atom": -0.061, "energy_above_hull_meV_per_atom": 19, "cohesive_energy_eV_per_atom": 2.87, "band_gap_eV": 0.0, "states_at_fermi_level_per_eV_per_atom": 0.27, "unenhanced_sommerfeld_coefficient_mJ_per_K2_per_mol_of_atoms": 0.64, "density_g_per_cm3": 9.22, "volume_Å3_per_atom": 19.85, "magnetic_order": "none", "dimensions_of_bonding": 3, "is_polar": false, "nearest_neighbours_Å": {"Ag–Ag": 2.77, "Ba–Ag": 3.43}, "neighbours": {"Ba": "20 Ag (4 at 3.43, 8 at 3.55 and 8 at 3.68 Å)", "Ag1": "10 Ag (2 at 2.77, 4 at 2.79 and 4 at 2.96 Å) and 2 Ba at 3.68 Å [icosahedron]", "Ag2": "13 Ag (9 at 2.79 to 3.02 and 4 at 3.40 Å) and 1 Ba at 3.43 Å", "Ag3": "10 Ag at 2.79 to 3.14 Å and 2 Ba at 3.55 Å [distorted icosahedron]"}, "lowest_mixture_of_other_formulas": [{"formula": "BaAg13", "space_group": "Fm-3c", "share_of_atoms": 0.942, "formation_energy_eV_per_atom": -0.075, "structure_is_by_analogy": true}, {"formula": "BaAg5", "space_group": "P6/mmm", "share_of_atoms": 0.058, "formation_energy_eV_per_atom": -0.164, "structure_is_from": "the Materials Project"}], "energy_above_that_mixture_meV_per_atom": 19}, "notes_on_the_results": {"notes": ["The relaxed crystal is itself among the listed phases, one from Alexandria.", "No lower state came from starting with parallel spins."]}, "run_times": {"relaxation_and_ground_state": ["The learned potential PET-MAD, first guess at the structure, which DFT may not use (13 atoms): 15 s on 4 vCPUs (AMD EPYC).", "r²SCAN single point, 5 runs (13 atoms): from 13 s (160 k-points, light settings) to 40 s (160 k-points, spin-polarised, light settings) on 4 vCPUs (AMD EPYC), summing to 1.9 min.", "r²SCAN relaxation (13 atoms, 160 k-points, 5 steps): 9 s on 16 vCPUs (AMD EPYC).", "r²SCAN single point with band energies (13 atoms, 160 k-points, bands at 94 k-points): 15 s on 16 vCPUs (AMD EPYC).", "Together these used 15 vCPU-minutes."]}}